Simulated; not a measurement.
{"formula": "DyNiGe", "space_group": "Pnma", "property": "relaxed structure and formation energy", "method": {"name": "r²SCAN", "program": "our DFT code", "known_error": "On compounds of trivalent lanthanides with 4f in the core in our tests, it missed measured volumes by 1.5% and five formation enthalpies by 0.1 eV per atom on average. Its competing phases and elements may have used one too. Put on one zero, their energies agreed within 0.13 meV per atom in nine of ten, but about one magnetic run in fifty ended in another state."}, "notes": ["A learned potential took the relaxation's first steps, and DFT finished it. No distortion of lower symmetry was looked for, except any that an order of spins or orbitals brings, so the crystal may be unstable against one.", "The hull is built from a list of measured and predicted phases of these elements, in the same method. Most of those were relaxed by a learned potential and then loosely by DFT, which in a few left the potential's cell as it was.", "The states at the Fermi level are averaged over about 0.1 eV.", "The formation energy is relative to hcp Dy (taken without spin, though weak 5d moments would lower it by about 20 meV per atom), ferromagnetic fcc Ni and diamond Ge.", "Dy is calculated as trivalent, with its 4f electrons held in the core, so their moment and levels are left out. Its PAW file is pslibrary's, regenerated with an added f projector that was set by agreement with VASP.", "Holding 4f in the core leaves false steps in formation energy from one lanthanide to the next. The energy above the hull mostly cancels these steps. A frozen 4f shell overstates the lanthanides' contraction. In our r²SCAN tests against measured cells, insulators' volumes were typically 2% too large with Pr or Nd and 1 to 2% too small with Dy to Tm, against 0.5% too large with Y, La or Lu."], "structure": {"cell": {"a": 6.907, "b": 4.204, "c": 7.219}, "sites": [["Dy", "4c", 0.0084, 0.25, 0.2072], ["Ni", "4c", 0.3086, 0.25, 0.9189], ["Ge", "4c", 0.1975, 0.25, 0.5891]], "relaxed_in": "r²SCAN", "before_relaxation": {"source": "a calculated one from the Materials Project", "space_group": "Pnma", "cell": {"a": 6.898, "b": 4.202, "c": 7.221}, "sites": [["Dy", "4c", 0.0085, 0.25, 0.2074], ["Ni", "4c", 0.3085, 0.25, 0.9186], ["Ge", "4c", 0.198, 0.25, 0.5883]]}}, "values": {"formation_energy_eV_per_atom": -0.849, "energy_above_hull_meV_per_atom": 0, "band_gap_eV": 0.0, "states_at_fermi_level_per_eV_per_atom": 0.55, "unenhanced_sommerfeld_coefficient_mJ_per_K2_per_mol_of_atoms": 1.31, "density_g_per_cm3": 9.31, "volume_Å3_per_atom": 17.47, "magnetic_order_without_4f_moments": "none", "dimensions_of_bonding": 3, "is_polar": false, "nearest_neighbours_Å": {"Ni–Ge": 2.43, "Dy–Ni": 2.89}, "neighbours": {"Dy": "6 Ni at 2.89 to 3.17 Å, 6 Ge at 2.93 to 3.05 Å and 4 Dy (2 at 3.51 and 2 at 3.66 Å)", "Ni": "4 Ge (2 at 2.43, 1 at 2.50 and 1 at 2.69 Å) and 6 Dy at 2.89 to 3.17 Å", "Ge": "4 Ni (2 at 2.43, 1 at 2.50 and 1 at 2.69 Å) and 6 Dy at 2.93 to 3.05 Å"}, "shortest_distances_of_other_pairs_Å": {"Ni–Ni": 3.57, "Ge–Ge": 3.68}, "lowest_mixture_of_other_formulas": [{"formula": "Dy3Ni2Ge3", "space_group": "Cmcm", "share_of_atoms": 0.8, "formation_energy_eV_per_atom": -0.889, "structure_is_by_analogy": true}, {"formula": "DyNi4Ge", "space_group": "Cmmm", "share_of_atoms": 0.2, "formation_energy_eV_per_atom": -0.5, "structure_is_by_analogy": true}], "energy_above_that_mixture_meV_per_atom": -38}, "notes_on_the_results": {"notes": ["Learned potentials relaxed some other structures of this formula and put them higher, and DFT didn't calculate them, so one may still be lower. The nearest are in space groups Imm2, Pmmn and P6_3/mmc, and are estimated to lie about 15, 20 and 25 meV per atom higher.", "The relaxed crystal is itself among the listed phases, one from the Materials Project, and the Materials Project or the COD lists a sample in its space group.", "No lower state came from starting with parallel or opposed spins."]}, "run_times": {"relaxation_and_ground_state": ["The learned potential PET-OMat, first guess at the structure, which DFT may not use (12 atoms): 9 s on 4 vCPUs (AMD EPYC).", "Our DFT code, r²SCAN single point, 10 runs: from 16 s to 80 s (both of those: 12 atoms, 160 k-points, spin-polarised, light settings) on 4 vCPUs, summing to 6.5 min.", "Our DFT code, r²SCAN single point (12 atoms, 160 k-points, spin-polarised, light settings): 35 s on 16 vCPUs (AMD EPYC).", "Our DFT code, r²SCAN relaxation (12 atoms, 180 k-points, 5 steps): 26 s on 4 vCPUs (AMD EPYC 9R45).", "Our DFT code, r²SCAN single point with band energies (12 atoms, 224 k-points, bands at 206 k-points): 12 s on 16 vCPUs (Intel Xeon).", "Together these used 41 vCPU-minutes."]}}